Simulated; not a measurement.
{"formula": "CaMg(CO3)2", "space_group": "R-3", "property": "relaxed structure and ground state", "method": {"name": "r²SCAN", "program": "dft", "in_general": "The crystal is relaxed with density functional theory in a plane-wave PAW code, using r²SCAN, a meta-GGA functional, with spin. DFT starts from a learned potential's guess (PET-MAD or PET-OMat) where that lies near the starting structure, and from the starting structure too where the guess goes far. A few collinear magnetic orders are tried wherever a moment survives, and the relaxation keeps the starting symmetry unless such an order lowers it. All this is at 0 K, for perfectly ordered crystals, without zero-point energy, spin–orbit coupling, a Hubbard U or long-range dispersion forces."}, "values": {"volume_Å3_per_atom": 10.64, "density_g_per_cm3": 2.88, "formation_energy_eV_per_atom": -2.328, "cohesive_energy_eV_per_atom": 5.93, "band_gap_eV": 5.87, "least_direct_gap_eV": 6.25, "magnetic_order": "none"}, "structure": {"cell": {"a": 4.81, "c": 15.938}, "sites": [["Ca", "3a", 0, 0, 0], ["Mg", "3b", 0, 0, 0.5], ["C", "6c", 0, 0, 0.2427], ["O", "18f", 0.0344, 0.2827, 0.2437]], "relaxed_in": "r²SCAN", "starting_structure": "a measured one from the Crystallography Open Database", "before_relaxation": {"space_group": "R-3", "cell": {"a": 4.807, "c": 16.002}, "sites": [["Ca", "3a", 0, 0, 0], ["Mg", "3b", 0, 0, 0.5], ["C", "6c", 0, 0, 0.2429], ["O", "18f", 0.0354, 0.2834, 0.2439]]}}, "measured": ["Measured at 297 K: a = 4.807 Å and c = 16.002 Å (Reeder and Markgraf, American Mineralogist 71, 795, 1986; COD 9001004). The relaxed volume is 0.3% smaller. In the measured cell, the relaxed fractional coordinates put every atom within 0.01 Å of its measured place."], "notes_on_the_results": {"notes": ["Relaxed CaMg(CO₃)₂: space group R-3, 10 atoms in the primitive cell, 10.64 Å³ per atom, 2.88 g/cm³", "Neighbours: Ca has 6 O at 2.38 Å [CaO₆ octahedron]. Mg has 6 O at 2.08 Å [MgO₆ octahedron]. C has 3 O at 1.28 Å. O has 1 C at 1.28 Å, 1 Mg at 2.08 Å and 1 Ca at 2.38 Å. The shortest Ca–Mg distance is 3.84 Å.", "Formation energy: −2.328 eV per atom, from fcc Ca (space group Fm-3m), hcp Mg (space group P6_3/mmc), graphite (space group P6_3/mmc) and O₂ molecules.", "Cohesive energy: 5.93 eV per atom, from free atoms. The elements' own are Ca 2.08, Mg 1.71, C 7.61, O 2.84.", "Magnetism: no moments survive from a start with parallel spins.", "Band gap (r²SCAN): 5.87 eV, indirect, from a point near k = (0.58, −0.47, 0.11) to a point near k = (0, 0, 1.18). The least direct gap is 6.25 eV, at the zone-boundary point k = (0, 0.5, 1). Here k is in the reciprocal axes of the conventional cell."]}, "run_times": {"this_calculation": ["r²SCAN single point, 2 runs (10 atoms): 25 s (98 k-points, spin-polarised) and 36 s (432 k-points) on 4 vCPUs (Intel Xeon).", "r²SCAN relaxation (10 atoms, 98 k-points, 6 steps): 21 s on 4 vCPUs (Intel Xeon).", "r²SCAN single point with band energies, 3 runs (10 atoms, 98 k-points): from 7 s (bands at 140 k-points) to 10 s (bands at 60 k-points) on 4 vCPUs (Intel Xeon), summing to 25 s.", "Together these used 7.1 vCPU-minutes."]}}